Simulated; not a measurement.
{"formula": "EuMg2Bi2", "space_group": "P-3m1", "property": "refractive index and optical absorption", "method": {"name": "r²SCAN+rVV10 by independent particles, moved to HSE06's gap, without excitons, local fields, phonons or spin–orbit coupling", "program": "dft", "known_error": "In our test on PbTe, whose gap spin–orbit coupling nearly closes, this method falsely made it a solar cell of 28% efficiency."}, "notes": ["Spin–orbit coupling, which is left out, may change the gap and this spectrum.", "The onsets share the error of HSE06's gap. In our tests on three rock-salt chalcogenides of divalent europium, HSE06's gap was 1 to 1.5 eV narrower than the measured one, and we have no test on its other compounds.", "The remaining notes are on the crystal's structure and ground state.", "r²SCAN can make the volume of a compound of divalent Eu 5% too small.", "r²SCAN puts europium's filled 4f states too high, so the real gap may be much wider than r²SCAN's.", "With spin–orbit coupling a gap in r²SCAN+rVV10 is usually too narrow, so it needn't be nearer the real one than the gap without.", "r²SCAN+rVV10 can choose the wrong magnetic order, or give one to a crystal that really has none."], "caution": "Some of these results are doubtful; see the notes after them.", "values": {"refractive_index_at_long_wavelengths": 3.35, "electronic_permittivity": 11.2, "refractive_index_at_589_nm": 3.52, "refractive_index_at_589_nm_by_polarisation": {"across c": 3.45, "along c": 3.65}, "birefringence_at_long_wavelengths": 0.122, "birefringence_at_589_nm": 0.201, "abbe_number": null, "onset_of_direct_absorption_at_1_per_μm_eV": 1.04, "onset_above_band_gap_eV": 0.06, "onset_of_direct_absorption_at_10_per_μm_eV": 1.78, "direct_absorption_at_589_nm_per_μm": 8.9, "efficiency_of_an_ideal_solar_cell_0.5_μm_thick_by_direct_absorption_percent": 29.4}, "structure": {"cell": {"a": 4.773, "c": 7.8}, "sites": [["Eu", "1a", 0, 0, 0], ["Mg", "2d", "1/3", "2/3", 0.372], ["Bi", "2d", "1/3", "2/3", 0.7521]], "relaxed_in": "r²SCAN+rVV10", "starting_structure": "a measured one from the Crystallography Open Database"}, "ground_state": {"method": "r²SCAN+rVV10", "program": "dft", "energy_above_hull_meV_per_atom": 0, "magnetic_order": "antiferromagnetic"}, "notes_on_the_results": {"notes": ["Spin–orbit coupling takes much of r²SCAN+rVV10's gap, so this spectrum, which lacks it, may be far from the real one.", "Every transition is moved up by 0.64 eV, which makes the least direct gap 1.04 eV, as in HSE06. The band gap in HSE06 is 0.98 eV, and without phonons nothing is absorbed between the two.", "The transition across r²SCAN+rVV10's least direct gap is weak: its Kane energy 2|p|²/m is 0.24 eV, as a mean over polarisations (0.35 across c and 0.00 along c). The first transition at that point whose mean Kane energy is 1 eV or more lies 1.99 eV higher.", "Some polarisation reaches 1 per μm at 1.04 eV, and at 1.17 eV all of them do, a spread of 0.13 eV. By axis, it is first reached at 1.04 eV across c and 1.17 eV along c.", "Up to 8 eV, the mean ε₂, smoothed, has peaks of 3.8 at 1.2 eV and 18 at 3.8 eV.", "Light of 589 nm lies above the direct gap, so the index there is the real part of a complex one, which we haven't tested and which can change fast with the wavelength. The mean index rises by 0.4615 from 656 to 486 nm, for an Abbe number of 5.5, which doesn't count, since the crystal absorbs at or near those wavelengths.", "Sunlight (AM1.5G) offers 49.2 mA/cm² above the band gap of 0.98 eV, of which a film 500 nm thick on a mirror, with no reflection at its front, absorbs 46.1 by direct transitions. With only the radiative loss of a perfect absorber with that gap, a film's efficiency would be 29.4%. That is as uncertain as the absorption near the edge.", "The shift exceeds the gap that it corrects, so the strength of the absorption near the edge is uncertain. Where that absorption is strong, the index is uncertain too, even at long wavelengths. In a magnet one shift for all transitions is crude, and those within an ion's own shell, which colour many such crystals, are missing. With Bi, spin–orbit coupling could lower the edge by as much as 1.2 eV. If p, d or f levels of Bi form a band edge, spin–orbit coupling mixes them, which can brighten a weak or forbidden transition, though not one that parity forbids, and can shrink the spread between polarisations. r²SCAN+rVV10 misplaces the f levels of Eu, so the transitions from or to them are unreliable."]}, "run_times": {"this_property": ["HSE06 single point with band energies (10 atoms, 36 k-points, bands at 4 k-points, spin-polarised): 42 s on 16 vCPUs (AMD EPYC).", "PBEsol+U single point, 2 runs (10 atoms, 9 k-points, spin-polarised): 6 to 7 s each on 4 vCPUs (AMD EPYC).", "PBEsol+U search for the lowest filling of the orbitals (10 atoms, 9 k-points, spin-polarised, light settings): 13 s on 4 vCPUs (AMD EPYC).", "HSE06 single point with band energies (10 atoms, 36 k-points, bands at 4 k-points, spin-polarised): 98 s on 16 vCPUs (AMD EPYC).", "r²SCAN+rVV10 single point with independent-particle optics, 2 runs (10 atoms, 432 k-points, spin-polarised): 30 s (1 k-point for the optics, 38 empty bands) and 15 min (78 empty bands) on 16 vCPUs (AMD EPYC).", "Together these used 4.7 vCPU-hours."]}}